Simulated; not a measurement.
{"material": "amorphous SiO₂/largely crystalline HfO₂ with an oxide layer of 75% Ga and 25% Ti", "family": "dipole layers between amorphous silica and largely crystalline hafnia", "design": {"dopant": "Ga", "codopant": "Ti", "share": 25}, "added_cations_1e14_per_cm2": {"Ga": 5.44, "Ti": 1.81}, "method": "Learned potentials made this structure. NEP89 quenched the two films, and PET-MAD relaxed them, and then, with every mass set to 25 u, melted the middle of the stack at 5000 K, held it at 3200 K for 4.5 ps, cooled it to 1400 K in 9 ps and then to 100 K, and relaxed it. r²SCAN at 500 eV (PAW, Γ point, dipole correction) then relaxed it for up to 12 steps, towards 0.12 eV/Å. Atoms tagged 0 stayed where the potentials put them, and those tagged 2 moved as one body. The undoped stacks' and crystalline oxides' values were calculated beforehand in the DFT code, with the same PAW files. A threshold shift is the vacuum step of a blank, which is the same stack with a layer of HfO₂, less this stack's.", "check_against_measurements": "This method missed its check: for six elements, differences between mean shifts were 0.32 V off, where 0.25 was allowed and predicting no change gives 0.44. That supports a large change's direction, and not its size. The other quantities are unchecked. No measured shift was compared for Ga. Measured with Ti alone, in other stacks: about +0.25 V for 1 nm of its oxide (Maeng et al., Applied Physics Letters 96, 082905, 2010).", "limits": "There is no silicon channel, gate metal or fixed charge, and the layer was put at the interface by hand. The potentials have no explicit long-range electrostatics. PET-MAD's energies favour large dipoles more than r²SCAN's do, so it probably exaggerates differences between layers. The slab's free faces can set its gap. The melt's height is fixed by an assumed volume for each oxide, which the added thickness mostly repeats.", "note": "This is one small glass. Its step scatters from glass to glass by 0.6 to 1.2 V, depending on the layer, so only the mean of many is a prediction. A state's shares are as the DFT code divides it among the atoms, and another division would give other shares.", "zero_of_the_shifts": "The blank only adds HfO₂ to HfO₂, which should shift nothing, yet its vacuum step lies 0.26 ± 0.05 V from that of the stack with no layer, for an unknown cause. So the zero of these shifts is unsure by about that much, and those from the blank were mostly more negative than the measured ones.", "threshold_shift_of_all_cells_V": {"mean": 0.077, "standard_error": 0.066, "cells": 128, "mean_from_the_stack_with_no_layer": 0.342}, "r2SCAN": {"vacuum_step_hafnia_less_silica_eV": -0.552, "slab_gap_eV": 3.525, "highest_filled_state_shares": {"O": 0.95, "Si": 0.0, "Hf": 0.05, "Ga": 0.0, "Ti": 0.0}, "lowest_empty_state_shares": {"O": 0.18, "Si": 0.0, "Hf": 0.02, "Ga": 0.03, "Ti": 0.76}, "threshold_shift_V": -0.862, "largest_force_left_eV_per_angstrom": 0.094, "dopants": {"Ga": {"effective_coordination_number": 4.05, "oxygen_bond_angstrom": 1.862, "share_of_its_oxygens_on_Si": 0.41, "share_of_its_oxygens_on_Hf": 0.5}, "Ti": {"effective_coordination_number": 4.1, "oxygen_bond_angstrom": 1.856, "share_of_its_oxygens_on_Si": 0.11, "share_of_its_oxygens_on_Hf": 0.56}}, "Si_O_Si_bridges": 41, "oxygens_on_one_Si": 15, "O_O_bonds": 0}, "structure_from_the_learned_potentials": {"cell_angstrom": [10.5, 10.5, 29.0], "elements": "O O O O O Si Si O Si Si Si O Si Si O O O Si O Si Si O O Si Si Si O O O O O Si O O O O O O O O Si O O O Si O O O O O O O O Si O O O Si Si O Si Si Si O Si O Si O O O O O Hf O O O Hf O Hf O O O O O O O Hf O O O Hf Hf O O O O Hf O O O O O O Hf Hf O Hf O Hf O O Hf O O Hf Hf O O Hf O Hf O Hf O Hf O Hf O O Hf O Hf O O Hf O O O O O O O Hf Hf Ga Ga Ga O O Ga O O O O O Ga O O O Ti O Ti Ga O O", "tags": "101011000000111100101101001100010011001110100001010111001011010010110110211222221212112212212221212111111112222111222112211211122212121221211211111111111111111111111", "positions_angstrom": [[1.046, 8.869, 11.742], [6.463, 9.793, 5.441], [4.016, 8.898, 16.832], [7.145, 3.904, 5.822], [0.317, 1.989, 17.018], [9.357, 0.762, 9.194], [5.062, 9.721, 6.279], [4.737, 3.018, 6.365], [2.286, 0.317, 6.358], [1.471, 7.931, 7.627], [6.609, 5.971, 8.714], [3.157, 4.156, 8.095], [2.922, 5.796, 12.021], [0.572, 7.745, 12.842], [1.214, 8.092, 9.219], [4.177, 6.806, 11.793], [5.326, 6.929, 8.339], [5.747, 4.28, 6.556], [4.59, 9.354, 12.181], [3.699, 2.698, 7.554], [0.89, 9.326, 10.215], [5.948, 3.443, 10.791], [3.79, 0.089, 5.722], [7.112, 4.589, 14.428], [8.681, 3.822, 6.389], [6.807, 9.943, 8.708], [9.894, 9.942, 9.954], [4.094, 1.752, 14.548], [4.597, 8.189, 6.169], [6.177, 4.528, 8.107], [0.676, 4.201, 8.733], [4.701, 2.585, 10.26], [8.748, 3.639, 8.009], [8.982, 10.395, 5.502], [0.921, 8.251, 14.34], [6.754, 5.861, 10.308], [1.889, 9.407, 7.07], [8.011, 6.479, 7.993], [9.941, 2.111, 9.9], [7.727, 0.763, 9.114], [2.205, 4.26, 9.414], [4.516, 2.015, 8.773], [7.338, 4.813, 12.744], [9.978, 0.842, 7.718], [9.97, 1.032, 6.102], [5.452, 10.163, 7.818], [8.366, 7.775, 5.679], [2.993, 2.997, 10.375], [2.732, 6.909, 7.375], [1.96, 0.0, 9.872], [0.962, 0.732, 5.494], [2.946, 1.175, 17.405], [4.527, 1.136, 11.063], [4.933, 7.854, 12.805], [9.45, 2.54, 5.742], [2.49, 1.681, 7.232], [8.446, 1.004, 16.176], [7.912, 9.303, 6.02], [5.623, 10.343, 11.466], [6.253, 9.546, 10.184], [9.066, 6.73, 6.733], [7.218, 4.558, 11.169], [4.341, 6.862, 7.03], [4.889, 5.607, 6.125], [1.865, 2.348, 16.978], [9.337, 5.275, 6.052], [9.663, 3.612, 9.332], [6.609, 0.684, 12.398], [0.046, 7.358, 7.063], [2.45, 5.424, 10.462], [9.502, 7.507, 12.689], [7.828, 9.237, 7.653], [9.478, 9.326, 22.019], [2.952, 5.577, 15.598], [3.691, 6.159, 18.129], [0.091, 0.576, 21.74], [6.81, 7.576, 23.11], [5.658, 2.326, 23.55], [4.219, 2.324, 22.03], [2.85, 9.318, 23.492], [7.379, 9.259, 17.851], [0.406, 5.827, 23.555], [8.705, 4.221, 10.52], [5.659, 5.83, 23.55], [7.493, 2.584, 18.23], [1.42, 1.852, 19.776], [6.81, 4.077, 23.115], [2.849, 5.821, 23.503], [2.115, 9.179, 19.04], [0.092, 4.074, 21.743], [9.476, 2.326, 22.022], [0.333, 8.584, 18.301], [2.813, 0.575, 21.545], [5.339, 4.074, 21.734], [2.85, 2.317, 23.508], [1.197, 5.697, 19.205], [9.477, 5.826, 22.018], [4.702, 3.621, 16.871], [0.407, 2.324, 23.559], [4.273, 2.044, 19.833], [4.4, 9.561, 19.923], [5.621, 0.748, 17.247], [5.785, 5.29, 15.273], [4.059, 3.97, 14.782], [2.642, 8.094, 15.339], [5.94, 7.226, 18.664], [7.865, 4.319, 19.416], [5.34, 7.572, 21.724], [4.221, 5.822, 22.029], [2.816, 7.562, 21.544], [8.097, 2.33, 23.487], [7.941, 7.782, 19.184], [9.694, 3.398, 19.22], [1.539, 7.495, 16.984], [1.558, 7.572, 23.129], [1.557, 4.071, 23.135], [8.066, 4.076, 21.531], [2.01, 1.664, 12.582], [1.749, 5.53, 17.231], [8.066, 0.58, 21.53], [6.807, 0.577, 23.113], [8.813, 5.977, 19.922], [2.838, 0.558, 19.469], [8.098, 9.327, 23.48], [1.096, 3.818, 19.761], [9.453, 9.01, 19.795], [5.443, 2.445, 18.273], [2.814, 4.064, 21.551], [0.408, 9.324, 23.557], [4.223, 9.323, 22.022], [8.186, 3.688, 15.304], [1.559, 0.572, 23.131], [10.35, 4.796, 16.681], [0.094, 7.577, 21.735], [5.505, 5.488, 17.429], [5.659, 9.326, 23.543], [8.098, 5.83, 23.482], [5.851, 10.351, 14.978], [8.068, 7.574, 21.528], [9.258, 7.373, 17.655], [4.144, 7.696, 14.189], [5.337, 0.576, 21.728], [9.056, 2.871, 16.889], [4.0, 8.12, 18.618], [8.96, 5.983, 16.467], [9.789, 10.226, 15.439], [5.846, 1.408, 13.914], [6.517, 7.745, 12.916], [0.286, 0.751, 14.37], [2.554, 1.171, 11.017], [1.564, 6.456, 12.616], [6.008, 3.244, 14.105], [2.734, 10.13, 14.994], [2.149, 3.616, 17.968], [5.826, 4.367, 19.123], [8.087, 7.718, 13.817], [0.142, 9.859, 16.967], [8.117, 6.126, 14.831], [3.437, 4.568, 12.949], [1.991, 1.22, 14.281], [7.62, 5.248, 17.561], [7.148, 10.216, 16.402], [4.24, 0.215, 16.018], [8.334, 9.116, 15.073], [2.159, 2.835, 15.439]]}, "structure_after_r2SCAN": {"cell_angstrom": [10.5, 10.5, 29.0], "elements": "O O O O O Si Si O Si Si Si O Si Si O O O Si O Si Si O O Si Si Si O O O O O Si O O O O O O O O Si O O O Si O O O O O O O O Si O O O Si Si O Si Si Si O Si O Si O O O O O Hf O O O Hf O Hf O O O O O O O Hf O O O Hf Hf O O O O Hf O O O O O O Hf Hf O Hf O Hf O O Hf O O Hf Hf O O Hf O Hf O Hf O Hf O Hf O O Hf O Hf O O Hf O O O O O O O Hf Hf Ga Ga Ga O O Ga O O O O O Ga O O O Ti O Ti Ga O O", "tags": "101011000000111100101101001100010011001110100001010111001011010010110110211222221212112212212221212111111112222111222112211211122212121221211211111111111111111111111", "positions_angstrom": [[0.904, 8.801, 11.74], [6.463, 9.793, 5.441], [3.703, 8.694, 16.744], [7.145, 3.904, 5.822], [0.114, 1.771, 16.881], [9.347, 0.762, 9.191], [5.062, 9.721, 6.279], [4.737, 3.018, 6.365], [2.286, 0.317, 6.358], [1.471, 7.931, 7.627], [6.609, 5.971, 8.714], [3.157, 4.156, 8.095], [2.808, 5.76, 11.994], [0.4, 7.657, 12.806], [1.19, 8.074, 9.213], [4.053, 6.759, 11.725], [5.326, 6.929, 8.339], [5.747, 4.28, 6.556], [4.473, 9.308, 12.09], [3.699, 2.698, 7.554], [0.84, 9.292, 10.218], [5.911, 3.414, 10.749], [3.79, 0.089, 5.722], [6.872, 4.483, 14.392], [8.681, 3.822, 6.389], [6.807, 9.943, 8.708], [9.858, 9.925, 9.929], [3.91, 1.611, 14.464], [4.597, 8.189, 6.169], [6.177, 4.528, 8.107], [0.676, 4.201, 8.733], [4.658, 2.558, 10.266], [8.748, 3.639, 8.009], [8.982, 10.395, 5.502], [0.646, 8.164, 14.327], [6.752, 5.838, 10.303], [1.889, 9.407, 7.07], [8.011, 6.479, 7.993], [9.947, 2.104, 9.888], [7.716, 0.773, 9.101], [2.189, 4.238, 9.405], [4.516, 2.015, 8.773], [7.218, 4.688, 12.726], [9.978, 0.842, 7.718], [9.97, 1.032, 6.102], [5.452, 10.163, 7.818], [8.366, 7.775, 5.679], [2.965, 2.985, 10.361], [2.732, 6.909, 7.375], [1.933, -0.054, 9.891], [0.962, 0.732, 5.494], [2.734, 1.027, 17.309], [4.472, 1.109, 11.056], [4.787, 7.811, 12.739], [9.45, 2.54, 5.742], [2.49, 1.681, 7.232], [8.219, 0.808, 16.042], [7.912, 9.303, 6.02], [5.558, 10.288, 11.445], [6.239, 9.53, 10.167], [9.066, 6.73, 6.733], [7.176, 4.507, 11.144], [4.341, 6.862, 7.03], [4.889, 5.607, 6.125], [1.643, 2.191, 16.876], [9.337, 5.275, 6.052], [9.662, 3.608, 9.334], [6.532, 0.605, 12.4], [0.046, 7.358, 7.063], [2.336, 5.415, 10.442], [9.355, 7.324, 12.588], [7.828, 9.237, 7.653], [9.033, 9.046, 21.883], [2.736, 5.522, 15.544], [3.327, 5.884, 18.152], [-0.354, 0.296, 21.604], [6.365, 7.296, 22.974], [5.213, 2.046, 23.414], [3.774, 2.044, 21.894], [2.405, 9.037, 23.356], [7.094, 8.89, 17.556], [-0.039, 5.546, 23.419], [8.679, 4.188, 10.515], [5.214, 5.549, 23.414], [7.126, 2.421, 18.051], [1.026, 1.639, 19.639], [6.366, 3.796, 22.979], [2.404, 5.541, 23.367], [1.704, 8.996, 18.981], [-0.353, 3.794, 21.607], [9.03, 2.046, 21.886], [-0.052, 8.4, 18.201], [2.368, 0.294, 21.408], [4.894, 3.794, 21.598], [2.405, 2.036, 23.372], [0.827, 5.475, 19.098], [9.032, 5.546, 21.882], [4.378, 3.446, 16.742], [-0.038, 2.043, 23.423], [3.912, 1.802, 19.713], [3.998, 9.32, 19.795], [5.394, 0.538, 17.099], [5.516, 5.158, 15.208], [3.85, 3.816, 14.701], [2.416, 7.852, 15.261], [5.506, 7.063, 18.589], [7.487, 4.076, 19.291], [4.895, 7.292, 21.588], [3.776, 5.542, 21.893], [2.371, 7.282, 21.408], [7.652, 2.05, 23.351], [7.577, 7.424, 18.968], [9.33, 3.186, 18.975], [1.335, 7.339, 16.972], [1.114, 7.291, 22.993], [1.112, 3.791, 22.999], [7.621, 3.796, 21.394], [1.842, 1.636, 12.524], [1.445, 5.354, 17.163], [7.621, 0.3, 21.394], [6.362, 0.297, 22.977], [8.496, 5.692, 19.828], [2.454, 0.35, 19.35], [7.652, 9.047, 23.344], [0.725, 3.605, 19.655], [9.002, 8.728, 19.644], [5.061, 2.221, 18.126], [2.369, 3.784, 21.415], [-0.038, 9.044, 23.421], [3.778, 9.042, 21.885], [7.893, 3.627, 15.376], [1.114, 0.292, 22.995], [10.092, 4.567, 16.578], [-0.351, 7.297, 21.599], [5.13, 5.332, 17.377], [5.214, 9.046, 23.407], [7.653, 5.55, 23.346], [5.607, 10.134, 14.826], [7.623, 7.294, 21.392], [9.046, 7.096, 17.519], [3.974, 7.662, 14.105], [4.892, 0.296, 21.592], [8.824, 2.601, 16.833], [3.533, 7.89, 18.533], [8.657, 5.693, 16.379], [9.606, 10.036, 15.274], [5.661, 1.276, 13.882], [6.367, 7.655, 12.8], [0.07, 0.62, 14.227], [2.506, 1.146, 11.013], [1.475, 6.425, 12.643], [5.805, 3.124, 14.03], [2.495, 9.968, 14.891], [1.869, 3.437, 17.894], [5.461, 4.124, 19.004], [7.923, 7.549, 13.702], [-0.17, 9.673, 16.861], [7.843, 5.998, 14.759], [3.29, 4.497, 12.874], [1.78, 1.069, 14.199], [7.233, 5.306, 17.595], [6.918, 9.988, 16.224], [4.016, -0.023, 15.9], [8.138, 8.982, 14.875], [1.949, 2.7, 15.346]]}, "run_times": ["melt and quench of 2 cells with the learned potential PET-MAD, 64 runs (165 atoms): 2,139 to 5,651 s each on 4 vCPUs (AMD EPYC, Intel Xeon).", "r²SCAN relaxation, 128 runs (165 atoms): 107 to 778 s each on 16 vCPUs (AMD EPYC, Intel Xeon).", "HSE06 single point, 4 runs (165 atoms): 545 to 797 s each on 16 vCPUs (AMD EPYC)."]}